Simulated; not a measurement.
{"step": "CO* → C* + O*", "face": "NbSi₂(10-12)", "about": "Part of a network of reactions for the thermal atomic layer deposition of NbSi2 on itself. The slab was cut from the crystal at rev-vdW-DF2's lattice (a = 4.810, c = 6.607 Å), and is 7.6 Å thick, with its lowest 52% of atoms held and Si outermost. In rev-vdW-DF2 it had the lowest surface energy, by only 1 to 3%, of 24 endings of 6 low-index faces that aren't polar, each in its smallest cell, at chemical potentials midway between those of the film's equilibria with its two neighbouring solids. In rev-vdW-DF2's tests of this slab with Cl, CO and an adatom, a finer k-mesh than the energies' moved an energy of adsorption by up to 0.006 eV (0.5%), a wider cell (where the site was the same) by 0.01 eV (1.0%), and more held layers by 0.03 eV (2.5%), where the percentages are of those energies' mean size.", "method": "Plane-wave PAW DFT in our DFT code. rev-vdW-DF2 made the structures and vibrations, from starts that learned potentials proposed, and r²SCAN+rVV10, optB88-vdW and RPBE are single points on those structures. optB88-vdW is close kin to rev-vdW-DF2, so their agreement shows little, and RPBE has no dispersion, so it binds large fragments too weakly. A star marks what is adsorbed. Each fragment is alone in its cell on a clean face, where a film that grows is crowded and rough. Energies are electronic, with no zero-point energy unless they say so. The slab is Nb27Si60, with its lowest 45 atoms held, in a cell of 1.53 nm² by 22.5 Å, with a dipole correction. Its k-mesh is 2×2 shifted for structures and 3×3 shifted for energies, which are extrapolated from a Gaussian smearing of 0.2 eV. Each energy had a search for lower electronic states. rev-vdW-DF2's also tested for a magnet, and the other methods have spin only where it found one. Wavenumbers are with the slab held still, so by the reduced mass the stretch of a bond to one of its atoms is too low, by up to about half where that atom is much the lighter. Reactants and products are each at their lowest found, and apart, from runs that aren't among those timed here. Free molecules and solids were relaxed in rev-vdW-DF2 too, in cells and meshes of their own, and each method has one cutoff for them and the slab. Atoms count as bonded within 1.22 times the sum of their covalent radii plus 0.1 Å, and hollows of different stacking aren't told apart.", "search": "The learned potential PET-MAD began 18 scans and 40 guesses with the bonds half made, and refined the lowest, which it also tried at 24 other places. Another learned potential climbed from 32 copies of the lowest tops. DFT tried 3 of the lowest paths, and a lower one may exist. Moves between sites and conformers are taken to be faster than the step. One calculator jumped between all these structures, which is the likely cause of any warning on its trajectory's energy.", "known_errors": ["Against 15 barriers of small molecules on Ru, Rh, Ir and NiAl, derived from measurements (three are those of functionals that match molecular beams, one of them RPBE), the mean absolute error was 0.41 eV (46% of the mean size) in rev-vdW-DF2, 0.50 (55%) in r²SCAN+rVV10, 0.35 (39%) in optB88-vdW and 0.16 (18%) in RPBE. On average rev-vdW-DF2 put the 7 from the gas 0.56 eV (77%) too low, the 5 splittings on the surface 0.29 eV (31%) too low and the 3 recombinations 0.28 eV (22%) too high. In rev-vdW-DF2, 29 differences between them of over 0.2 eV (0.87 on average) were 58% off, and 86% had the right sign. So rev-vdW-DF2 missed our pass mark (0.2 eV and 25%, with differences under 50% off and 85% right in sign). RPBE met it. Trends between faces are barely tested. No measured case had a halogen, a precursor or a large ligand, or was on Mo or a silicide.", "A random 162 steps were searched again on PET-MAD alone, about three times as hard and from another seed. In rev-vdW-DF2 its top was over 0.1 eV lower (about 14% of a typical barrier) in 24, and that much higher in 11. Only 10 of the lower ones were converged saddles that lead to the products, and those were at most 0.5 eV lower.", "As a test of the program alone, VASP made r²SCAN+rVV10 single points on the same structures for 1099 steps of smaller fragments without spin. Its barriers differed from our DFT code's by a mean 0.004 eV (0.6% of their mean size), and by at most 0.03."], "outcome": "The top is a saddle that was converged on DFT's forces, with a negative curvature along its mode. DFT relaxations from its two sides gave the structures before and after it. Those could stop at 0.05 eV/Å, so either may be a shelf and no true minimum.", "top_above_the_reactants_eV": {"rev-vdW-DF2": 1.04, "r²SCAN+rVV10": 1.14, "optB88-vdW": 1.02, "RPBE": 1.43, "range": "0.41 eV, 35% of their mean size (0.12 eV without RPBE)"}, "top_above_the_free_molecule_eV": {"rev-vdW-DF2": -0.37, "r²SCAN+rVV10": -0.32, "optB88-vdW": -0.35, "RPBE": 0.41, "range": "0.78 eV, 215% of their mean size (0.05 eV without RPBE)", "signs": "differ, but only by RPBE's"}, "reaction_energy_eV": {"rev-vdW-DF2": -1.03, "r²SCAN+rVV10": -1.07, "optB88-vdW": -1.15, "RPBE": -0.53, "range": "0.62 eV, 66% of their mean size (0.12 eV without RPBE)", "signs": "agree"}, "rates": {"about": "By transition-state theory, at kT/h over the highest in free energy of the top and the two sides, with no tunnelling, diffusion or count of equivalent paths. Where two fragments meet, a constant is per site, and is to be multiplied by both coverages. The adsorbate's atoms vibrate harmonically on a rigid slab, with imaginary modes and those under 50 cm⁻¹ raised to that, which understates the entropy of what is loosely bound.", "°C": [200, 300, 400], "forward": {"rev-vdW-DF2_zero_point_change_to_the_top_eV": -0.06, "rev-vdW-DF2_prefactor_over_the_top_at_300_°C_per_s": "3.9e+11", "log10_rate_constant_per_s": {"rev-vdW-DF2": [1.1, 2.9, 4.2], "r²SCAN+rVV10": [0.1, 2.1, 3.5], "optB88-vdW": [1.3, 3.1, 4.4], "RPBE": [-3.0, -0.5, 1.3], "range": [4.3, 3.6, 3.1], "range_without_RPBE": [1.2, 1.0, 0.9]}}, "backward": {"rev-vdW-DF2_zero_point_change_to_the_top_eV": -0.02, "rev-vdW-DF2_prefactor_over_the_top_at_300_°C_per_s": "6.9e+12", "log10_rate_constant_per_s": {"rev-vdW-DF2": [-9.0, -5.1, -2.4], "r²SCAN+rVV10": [-10.4, -6.3, -3.5], "optB88-vdW": [-10.1, -6.0, -3.2], "RPBE": [-7.8, -4.1, -1.6], "range": [2.6, 2.2, 1.9], "range_without_RPBE": [1.4, 1.2, 1.1]}}, "from_the_gas": {"about": "Of an ideal gas that is trapped at every collision, and then either leaves or takes this step, on 15 sites a nm².", "collisions_per_site_and_s_at_10_Pa": [15000.0, 14000.0, 13000.0], "log10_chance_per_collision": {"rev-vdW-DF2": [-0.4, -0.9, -1.2], "r²SCAN+rVV10": [-0.8, -1.3, -1.6], "optB88-vdW": [-0.5, -1.0, -1.4], "RPBE": [-8.5, -7.7, -7.0], "range": [8.1, 6.8, 5.8], "range_without_RPBE": [0.4, 0.4, 0.4]}}}, "in_rev-vdW-DF2": {"apart": {"CO*": "C to 1 Nb", "C*": "C to 3 Nb and 3 Si", "O*": "O to 2 Nb and 1 Si"}, "along_the_path": {"before": {"eV_against_the_top_on_the_structures_mesh": -0.56, "parting_C1–O2_Å": 1.27, "bonded": "C to 2 Nb and 1 Si; O to 1 Nb"}, "top": {"eV_against_the_top_on_the_structures_mesh": 0.0, "parting_C1–O2_Å": 1.76, "bonded": "C to 2 Nb and 1 Si; O to 1 Nb and 1 Si"}, "after": {"eV_against_the_top_on_the_structures_mesh": -1.2, "parting_C1–O2_Å": 2.95, "bonded": "C to 2 Nb and 1 Si; O to 1 Nb and 1 Si"}}, "at_the_top": {"bonds_to_the_slab_Å": {"C1–Si(s)": [1.86], "C1–Nb(s)": [2.1, 2.13], "O2–Si(s)": [1.75], "O2–Nb(s)": [2.2]}, "own_bonds_Å": {"C1–O2": 1.76}, "bader_charge_e": -2.36, "bader_charges_e": {"C1": -1.19, "O2": -1.17}, "work_function_eV": {"clean": 4.98, "with_it": 5.0}, "d_band_centre_of_the_bonded_atoms_when_clean_eV": 0.6, "largest_move_of_a_slab_atom_Å": 0.24, "wavenumbers_cm-1": "442i 307 392 470 538 560", "structure_Å": "C1 0.00 0.00 -0.01; O2 1.48 0.74 0.59; Nb(s) -1.32 0.70 -1.49; Nb(s) 1.69 -0.51 -1.21; Si(s) -0.71 -1.71 -0.18; Si(s) 2.32 1.98 -0.31"}}, "notes": ["No barrier was sought between the gas and its adsorbed state."], "notes_on_the_results": {"doubts": ["O* moves an atom of the slab by 0.78 Å, so it doesn't simply lie on the face as that was cut."]}, "run_times": ["a search for a fragment's poses with the learned potential PET-MAD (89 atoms): 279 s on 16 vCPUs (Intel Xeon).", "a search for a step's saddles with the learned potential PET-MAD (89 atoms): 766 s on 16 vCPUs (AMD EPYC).", "rev-vdW-DF2 search for a saddle and its ends in our DFT code, with the learned potential PET-MAD choosing the steps (89 atoms): 646 s on 16 vCPUs (AMD EPYC).", "rev-vdW-DF2 relaxation of a slab in our DFT code (87 atoms): 33 s on 16 vCPUs (AMD EPYC).", "rev-vdW-DF2 single point on a slab in our DFT code, with a search for lower electronic states, 3 runs (87 to 89 atoms): 16 to 221 s each on 16 vCPUs (AMD EPYC).", "r²SCAN+rVV10 single point on a slab in our DFT code, with a search for lower electronic states, 2 runs (87 to 89 atoms): 126 to 144 s each on 16 vCPUs (AMD EPYC).", "optB88-vdW single point on a slab in our DFT code, with a search for lower electronic states, 2 runs (87 to 89 atoms): 36 to 39 s each on 16 vCPUs (AMD EPYC).", "RPBE single point on a slab in our DFT code, with a search for lower electronic states, 2 runs (87 to 89 atoms): 31 s each on 16 vCPUs (AMD EPYC).", "searches for saddles and their ends with a learned potential, and not DFT (89 atoms): 6 s on one shared H100.", "rev-vdW-DF2 force constants of an adsorbate by finite differences in our DFT code (89 atoms): 324 s on 16 vCPUs (Intel Xeon)."]}